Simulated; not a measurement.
{"formula": "ScPtZn4", "space_group": "P6/mmm", "property": "Bader charges", "method": {"name": "r²SCAN, with Bader's analysis of the density", "program": "our DFT code", "known_error": "In our tests on over 100 crystals, our DFT code's and VASP's mean charges of an element differed by 0.01 e in the median, and by about 0.3 e at most, in perchlorates, where our DFT code's match a calculation with all the electrons."}, "notes": ["A Bader charge is not an oxidation state: in a salt it's usually smaller, and in an alloy it also counts how the atoms share the space.", "Our own script averages the atoms' charges, and gives any maximum of the density on a bond between two like atoms of a non-metal or metalloid to those atoms.", "Electrons between the atoms, as in an electride, count as an atom's unless the density has a maximum there.", "The values leave out spin–orbit coupling."], "values": {"mean_charges_e": {"Sc": 1.56, "Pt": -1.3, "Zn": -0.07}, "mean_basin_volumes_Å3": {"Sc": 10.9, "Pt": 21.9, "Zn": 14.6}}, "structure": {"cell": {"a": 4.313, "c": 5.657}, "sites": [["Sc", "1a", 0, 0, 0], ["Pt", "1b", 0, 0, 0.5], ["Zn", "4h", "1/3", "2/3", 0.2678]], "relaxed_in": "r²SCAN", "starting_structure": "a calculated one from the Alexandria database"}, "ground_state": {"method": "r²SCAN", "program": "our DFT code", "energy_above_hull_meV_per_atom": 47, "magnetic_order": "none"}, "run_times": {"this_property": ["Our DFT code, r²SCAN single point with Bader charges (6 atoms, 1,296 k-points): 18 s on 4 vCPUs (AMD EPYC)."]}}